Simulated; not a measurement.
{"formula": "BiZrO4", "space_group": "P-1", "property": "Seebeck coefficient against doping and temperature", "of": {"carriers": "holes"}, "method": {"name": "Boltzmann equation at a constant relaxation time, on r²SCAN's bands with spin–orbit coupling", "program": "The DFT code and BoltzTraP2 26.3.1", "known_error": "In our only tests with gaps over 1 eV in r²SCAN, on three oxides and TiCoSb, whose gaps reach 2.2 eV, it fell short of all 14 measured coefficients, typically by a third."}, "notes": ["BoltzTraP2 interpolated the bands from 187 k-points that symmetry leaves distinct, and misses further points near the edges by about 1 meV.", "Each mass is that of one parabolic band with as many holes and the same conductivity or Seebeck coefficient.", "The values without an axis are for grains of all orientations side by side. In so low a symmetry the axes are the conductivity's principal ones, which are found anew at each doping and temperature.", "While one sign of carrier conducts, the coefficient depends on how the relaxation time changes with energy, and not on its length. The second set of values has scattering in proportion to the density of states, which in doped crystals missed measurements by more, nearly always falling short, and sometimes had the wrong sign.", "Doping only moves the Fermi level in the static crystal's bands, which is crude at 10²¹ per cm³. Phonon drag and polarons are left out, and whether the crystal can be so doped or so heated isn't calculated.", "The remaining notes are on the crystal's structure and ground state.", "The gap in r²SCAN is typically 20 to 30% too narrow, by our tests."], "caution": "Some of these results are doubtful; see the notes after them.", "structure": {"cell": {"a": 5.372, "b": 7.734, "c": 7.728, "alpha": 95.27, "beta": 88.66, "gamma": 94.99}, "sites": [["Bi", "2i", 0.2242, 0.3334, 0.1807], ["Bi", "2i", 0.2492, 0.8669, 0.1423], ["Zr", "2i", 0.2647, 0.3551, 0.6748], ["Zr", "2i", 0.3023, 0.8412, 0.6083], ["O", "2i", -0.0032, 0.0981, 0.2158], ["O", "2i", 0.0595, 0.7931, 0.4032], ["O", "2i", 0.1145, 0.3084, 0.9236], ["O", "2i", 0.1038, 0.5868, 0.6895], ["O", "2i", 0.4447, 0.1005, 0.6409], ["O", "2i", 0.4191, 0.3391, 0.426], ["O", "2i", 0.4048, 0.5802, 0.1799], ["O", "2i", 0.4972, 0.8377, 0.8648]], "relaxed_in": "r²SCAN", "starting_structure": "a calculated one from the Materials Project"}, "values": {"net_doping_per_cm3": [1e+18, 1e+19, 1e+20, 1e+21], "seebeck_coefficient_microvolt_per_K": {"300 K": [707, 509, 314, 128], "600 K": [768, 570, 371, 172], "900 K": [756, 598, 399, 200]}, "seebeck_coefficient_with_scattering_by_density_of_states_microvolt_per_K": {"300 K": [595, 397, 204, 49], "600 K": [718, 520, 324, 146], "900 K": [548, 601, 407, 226]}, "seebeck_coefficient_by_axis_microvolt_per_K": {"best conducting": {"300 K": [695, 497, 306, 136], "600 K": [769, 571, 373, 173], "900 K": [765, 598, 399, 200]}, "second": {"300 K": [727, 529, 329, 123], "600 K": [767, 569, 370, 172], "900 K": [746, 597, 399, 200]}, "third": {"300 K": [702, 504, 308, 118], "600 K": [766, 568, 370, 172], "900 K": [752, 598, 400, 201]}}, "conductivity_over_relaxation_time_1e18_per_ohm_m_s": {"300 K": [0.0058, 0.057, 0.55, 4.3], "600 K": [0.0031, 0.031, 0.31, 2.6], "900 K": [0.0023, 0.022, 0.22, 2.0]}, "conductivity_over_relaxation_time_by_axis_1e18_per_ohm_m_s": {"best conducting": {"300 K": [0.0075, 0.075, 0.72, 5.7], "600 K": [0.004, 0.04, 0.4, 3.5], "900 K": [0.0029, 0.029, 0.29, 2.6]}, "second": {"300 K": [0.0058, 0.058, 0.57, 4.4], "600 K": [0.0033, 0.033, 0.32, 2.8], "900 K": [0.0024, 0.024, 0.23, 2.1]}, "third": {"300 K": [0.0039, 0.039, 0.37, 2.7], "600 K": [0.0021, 0.02, 0.2, 1.7], "900 K": [0.0015, 0.015, 0.15, 1.3]}}, "undoped_seebeck_coefficient_microvolt_per_K": {"900 K": -692}, "undoped_seebeck_coefficient_with_scattering_by_density_of_states_microvolt_per_K": {"900 K": -818}, "undoped_seebeck_coefficient_by_axis_microvolt_per_K": {"best conducting": {"900 K": -721}, "second": {"900 K": -689}, "third": {"900 K": -632}}, "undoped_conductivity_over_relaxation_time_1e18_per_ohm_m_s": {"900 K": 0.001}, "undoped_conductivity_over_relaxation_time_by_axis_1e18_per_ohm_m_s": {"best conducting": {"900 K": 0.0014}, "second": {"900 K": 0.0011}, "third": {"900 K": 0.00063}}, "undoped_carriers_of_each_sign_per_cm3": {"900 K": 5.1e+16}, "fermi_level_below_the_valence_band_top_eV": {"300 K": [-0.15, -0.09, -0.03, 0.04], "600 K": [-0.37, -0.25, -0.13, 0.0], "900 K": [-0.6, -0.42, -0.24, -0.05]}, "conductivity_mass_in_electron_masses": {"300 K": [4.9, 4.9, 5.1, 6.6], "600 K": [9.0, 9.1, 9.2, 11], "900 K": [13, 13, 13, 14]}, "seebeck_mass_in_electron_masses": {"300 K": [5.2, 5.2, 5.3, 4.9], "600 K": [4.2, 4.2, 4.2, 3.8], "900 K": [3.5, 3.5, 3.5, 3.2]}, "highest_power_factor_over_relaxation_time_1e10_W_per_m_K2_s": {"300 K": 8.3, "600 K": 8.0, "900 K": 8.0}, "doping_at_that_power_factor_per_cm3": {"300 K": 5e+20, "600 K": 7e+20, "900 K": 1e+21}, "seebeck_coefficient_at_that_power_factor_microvolt_per_K": {"300 K": 184, "600 K": 199, "900 K": 200}, "gap_of_these_bands_eV": 1.47}, "ground_state": {"method": "r²SCAN", "program": "dft", "energy_above_hull_meV_per_atom": 44, "magnetic_order": "none"}, "notes_on_the_results": {"notes": ["The undoped crystal's own electrons and holes change the coefficient by 10 μV/K or more up to 10¹⁸ per cm³ at 900 K, and the second set's often at heavier doping and lower temperature too. Those values hang on the gap, and on giving electrons and holes the same relaxation time. r²SCAN usually makes a gap too narrow. HSE06 gives these bands a gap of 2.26 eV.", "The bands have a gap of 1.47 eV, against a gap of 1.47 eV without spin–orbit coupling.", "Within 0.3 eV of their top, the valence bands have maxima at the zone-boundary point k = (0, 0.5, 0) (one valley) and at a point near k = (0.4, 0.15, 0.21) (2 valleys, 0.04 eV lower). Here k is in the reciprocal axes of the conventional cell. Valleys with a barrier of under 15 meV between them count as one.", "The undoped values hang on the gap, and the coefficient above all on the assumption that electrons and holes have the same relaxation time. At 900 K they hold only for a perfect crystal, since a real one's defects can outnumber so few carriers. At 900 K the coefficient can be tens of μV/K off, since the sums count no state over 18 kT from the Fermi level. At 300 and 600 K the gap is too wide for the sums to give them.", "The highest power factor is sought among the dopings of 10¹⁷ to 10²¹ per cm³ that give the coefficient the carriers' own sign, and leave the Fermi level within 0.5 eV of the gap. At 900 K it is still rising at one of those limits.", "The remaining notes are on the crystal's structure and ground state.", "The crystal's relaxation moved far from the starting structure.", "Learned potentials relaxed some other structures of this formula and put them higher, and DFT didn't calculate them, so one may still be lower."]}, "run_times": {"this_property": ["r²SCAN+SOC single point with band energies, 3 runs (24 atoms, 36 k-points): from 23 s (bands at 7 k-points) to 92 s (bands at 144 k-points) on 16 vCPUs (AMD EPYC), summing to 2.5 min.", "BoltzTraP2, band interpolation and Boltzmann transport (24 atoms, 10 bands, 187 irreducible k-points): 5 s on 4 vCPUs (AMD EPYC).", "BoltzTraP2, band interpolation and search for valleys (24 atoms, 10 bands, 187 irreducible k-points): 3 s on 4 vCPUs (AMD EPYC).", "Together these used 41 vCPU-minutes."]}}